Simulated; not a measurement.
{"formula": "CdSn0.633Si0.367P2", "space_group": "I-42d", "property": "random alloy", "of": {"alloy": "CdSn1-xSixP2", "x": 0.367}, "method": {"name": "r²SCAN+rVV10 on a special quasirandom cell of 120 atoms, at 0 K and without the entropy of mixing; the gap is HSE06's without spin–orbit coupling, self-consistent on one k-point, plus what a dense mesh adds in the end members, and with degenerate band edges averaged", "program": "The DFT code, and icet 4.0 for the arrangement", "known_error": "In our tests on 14 alloys of tetrahedral semiconductors, the gap (with spin–orbit coupling, where that was calculated) was on average 0.2 eV narrower than the measured one (mostly at low temperature); outside the nitrides the bowing was on average 0.1 eV off, and usually too small; and six alloys' interaction parameters lay on average 0.03 eV from those fitted to phase diagrams, usually above."}, "notes": ["The distances are means over each shared site's 4 nearest atoms.", "The formation energy is relative to hcp Cd, diamond Si, grey Sn and black P (measured enthalpies usually start from red P or else from white P, which lies higher)."], "structure": {"cell": {"a": 5.821, "c": 11.15}, "sites": [["Cd", "4a", 0, 0, 0], [{"Sn": 0.633, "Si": 0.367}, "4b", 0, 0, 0.5], ["P", "8d", 0.2708, 0.25, 0.125]], "relaxed_in": "r²SCAN+rVV10", "starting_structure": "one between the relaxed CdSnP2 and CdSiP2, both begun in the structure of CdSnP2, which is a calculated one from the Materials Project"}, "values": {"band_gap_eV": 1.68, "band_gap_with_spin_orbit_eV": 1.68, "gap_type": "direct", "valence_top_at": "Γ", "conduction_bottom_at": "Γ", "bowing_at_this_x_eV": 0.65, "end_members_gaps_in_this_structure_eV": {"CdSnP2": 1.2, "CdSiP2": 1.98}, "mixing_energy_meV_per_atom": 11.2, "interaction_parameter_eV_per_shared_site": 0.193, "formation_energy_eV_per_atom": -0.195, "density_g_per_cm3": 4.57, "volume_Å3_per_atom": 23.61, "volume_above_vegards_law_percent": -0.1, "mean_nearest_neighbour_distances_Å": {"Sn–P": 2.5, "Si–P": 2.27}}, "ground_state": {"method": "r²SCAN+rVV10", "program": "dft", "energy_above_hull_meV_per_atom": 11}, "notes_on_the_results": {"notes": ["Two conduction states at Γ cross in this series. One is zinc blende's s-like state, which is the lower of the two in CdSnP2. The cations' order folds the other to Γ from zinc blende's zone boundary, and it's the lower in CdSiP2, whose least gap needn't be at Γ. This cell's edge is the s-like one, by an unfolding of its semilocal levels onto zinc blende, with the shift that HSE06 gives them in the end members. The bowing is taken between the end members' HSE06 gaps to that same state, which are 1.20 eV in CdSnP2 and 2.92 in CdSiP2.", "The structure is the supercell's average, in CdSnP2's symmetry, and the atoms lie up to 0.30 Å from its sites. A learned potential took the relaxation's first steps, and DFT finished it."]}, "run_times": {"this_property": ["r²SCAN+rVV10 single point, 4 runs (8 atoms): from 5 s (75 k-points) to 16 s (200 k-points) on 4 vCPUs, summing to 44 s.", "r²SCAN+rVV10 relaxation (8 atoms, 5×5×5 k-mesh, 5 steps): 8 s on 4 vCPUs (AMD EPYC 9R45).", "r²SCAN+rVV10 single point with band energies, 2 runs (8 atoms, 147 k-points): 9 s (bands at 3 k-points) and 19 s (bands at 70 k-points) on 4 vCPUs (Intel Xeon).", "r²SCAN+rVV10+SOC single point with band energies (8 atoms, 75 k-points, bands at 9 k-points): 15 s on 4 vCPUs (AMD EPYC).", "The learned potential PET-MAD, first guess at the structure, which DFT may not use (8 atoms): 10 s on 4 vCPUs (AMD EPYC).", "r²SCAN+rVV10 single point, 5 runs (8 atoms): from 8 s (75 k-points, spin-polarised) to 14 s (120 k-points) on 4 vCPUs (AMD EPYC), summing to 51 s.", "r²SCAN+rVV10 relaxation, 2 runs (8 atoms): 7 s (32 k-points, 4 steps) and 12 s (75 k-points, 6 steps) on 4 vCPUs (AMD EPYC).", "r²SCAN+rVV10 relaxation (120 atoms, 2×2×2 k-mesh, 4 steps): 2.3 min on 16 vCPUs (AMD EPYC).", "r²SCAN+rVV10 single point with band energies, 4 runs (8 atoms): from 5 s (75 k-points, bands at 3 k-points) to 9 s (75 k-points, bands at 50 k-points) on 4 vCPUs (AMD EPYC), summing to 27 s.", "r²SCAN+rVV10 single point with band energies (120 atoms, 1 k-point, bands at 1 k-point): 28 s on 16 vCPUs (AMD EPYC).", "The learned potential PET-MAD, relaxations of the shaken end members, with the choice of their supercell (120 atoms): 84 s on 4 vCPUs (Intel Xeon).", "HSE06 single point with band energies, 4 runs (8 atoms, bands at 3 k-points): from 13 s (75 k-points) to 19 s (15 k-points) on 16 vCPUs (AMD EPYC), summing to 67 s.", "icet and the learned potential PET-MAD, search for a special quasirandom structure, and its relaxation to start DFT from (120 atoms): 85 s on 4 vCPUs (Intel Xeon).", "r²SCAN+rVV10+SOC single point with band energies, 2 runs (8 atoms, 15 k-points, bands at 3 k-points): 12 to 15 s each on 4 vCPUs (AMD EPYC).", "HSE06 single point with unfolded bands (120 atoms, 1 k-point, bands at 1 k-point): 27 min on 32 vCPUs (AMD EPYC).", "HSE06 single point with unfolded bands, 2 runs (8 atoms, 15 k-points, bands at 2 k-points): 91 s to 3.2 min each on 16 vCPUs (Intel Xeon).", "r²SCAN+rVV10 single point with unfolded bands, 3 runs (bands at 2 k-points): from 12 s (8 atoms, 15 k-points) to 6.7 min (120 atoms, 1 k-point) on 16 vCPUs (Intel Xeon), summing to 7.2 min.", "Together these used 19 vCPU-hours.", "Of these, the runs added for a random alloy's supercell (methods run: r²SCAN+rVV10, a learned potential, HSE06, r²SCAN+rVV10+SOC) used 19 vCPU-hours.", "A calculation may also rest on runs that weren't added for it.", "Its runs, timed or not, include those on its pure end members."]}}